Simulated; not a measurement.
{"formula": "Ba6Fe8S15", "space_group": "I4/m", "property": "surface energy and band edges", "of": {"face": "(1 1 0)", "termination": "half a plane of Ba2S, with S at 0.68 Å beneath it as cut"}, "method": {"name": "r²SCAN on a slab, with HSE06 for the band edges that are marked so", "program": "dft", "known_error": "Magnets with a gap are untested, and on ten faces of other crystals ionisation energies were on average 0.8 eV too low in r²SCAN and 0.4 eV off in HSE06, and up to 1.7 and 1.1 too low."}, "notes": ["Those differ slightly, which adds to the error of any difference between the runs, and can by itself fail a check.", "The slab was started in the crystal's magnetic order, and no other was tried at the face.", "The moments are sizes, for each element's outermost atoms, however deep those lie. Each is within a sphere whose radius is about 0.4 of its atom's shortest bond, so a change in that bond at the face changes the value by that alone.", "The cut leaves half of one plane on each side, and a face that ends in a whole plane can have very different values.", "The cut breaks 19.3 Ba–S (3.10 to 3.53 Å) bonds per nm², for the two new faces together.", "The slab's atoms weren't shaken in DFT, so any distortion that orders the orbitals at the face may have been missed. In our tests with a U on six faces whose ions have a choice of orbitals, shaking lowered two surface energies, by 12 and 23%.", "The slab is bare and stoichiometric. A learned potential (PET-OMat) chose its cut and starting positions, from which r²SCAN relaxed it, with its middle held. A reconstruction may have been missed.", "The remaining notes are on the crystal's structure and ground state.", "r²SCAN's large moments can open a gap in a chalcogenide or pnictide of Fe, Co or Ni that is really a metal, as FeSe is, though a real gap may also be over twice as wide.", "r²SCAN can choose the wrong magnetic order, or give one to a crystal that really has none."], "caution": "Some of these results are doubtful; see the notes after them.", "values": {"surface_energy_J_per_m2": 0.54, "ionisation_energy_eV": 3.45, "electron_affinity_eV": 3.09, "ionisation_energy_hse06_eV": 3.86, "electron_affinity_hse06_eV": 2.7, "gap_at_face_eV": 0.36, "tensile_surface_stress_averaged_over_directions_N_per_m": 0.1, "outer_atoms_move_out_from_slab_middle_A": {"Ba": -0.46, "S": -0.22}, "moment_within_spheres_of_topmost_atoms_μB": {"Fe": 3.32}, "their_moment_within_spheres_in_the_crystal_μB": {"Fe": 3.31}}, "structure": {"cell": {"a": 11.55, "c": 10.15}, "sites": [["Ba", "4e", 0, 0, 0.3044], ["Ba", "8h", 0.1266, 0.2516, 0], ["Fe", "16i", 0.0636, 0.3452, 0.3703], ["S", "2a", 0, 0, 0], ["S", "4c", 0, 0.5, 0], ["S", "8h", 0.3065, 0.6105, 0], ["S", "16i", 0.078, 0.7233, 0.2304]], "relaxed_in": "r²SCAN", "starting_structure": "a measured one from the Crystallography Open Database", "slab": {"atoms": 174, "thickness_A": 24.5, "surface_cell": {"a": 10.15, "b": 16.33, "gamma": 90.0}}}, "ground_state": {"method": "r²SCAN", "program": "dft", "energy_above_hull_meV_per_atom": 14, "magnetic_order": "antiferromagnetic"}, "notes_on_the_results": {"notes": ["In HSE06 the crystal and the slab may have their open shells in different states, so its band edges are less sure.", "Another cut of this face gives 0.56 J/m², as the mean of its two sides."]}, "run_times": {"this_property": ["The learned potential PET-OMat, first guess at the structure, which DFT may not use (58 atoms): 12 s on 4 vCPUs (AMD EPYC).", "The learned potential PET-OMat, screening and relaxations of candidate slabs, 6 runs: from 7 s (at most 96 atoms) to 14 min (at most 200 atoms, 11 faces) on 16 vCPUs (AMD EPYC), summing to 23 min.", "r²SCAN relaxation in a fixed cell, 8 runs (spin-polarised, cell with vacuum): from 2.4 min (58 atoms, 6 k-points, 6 steps) to 17 min (116 atoms, 6 k-points, 6 steps) on 16 vCPUs, summing to 51 min.", "r²SCAN relaxation in a fixed cell, 5 runs (spin-polarised, cell with vacuum): from 6.2 min (174 atoms, 6 k-points, 4 steps) to 18 min (174 atoms, 12 k-points, 6 steps) on 32 vCPUs, summing to 48 min.", "r²SCAN single point, 23 runs (spin-polarised): from 29 s (58 atoms, 3×3×3 k-mesh) to 13 min (174 atoms, 6 k-points, cell with vacuum) on 16 vCPUs (AMD EPYC), summing to 94 min.", "r²SCAN single point, 4 runs (spin-polarised, cell with vacuum): from 7.8 min (116 atoms, 20 k-points) to 24 min (174 atoms, 20 k-points) on 32 vCPUs, summing to 62 min.", "r²SCAN single point with band energies, 7 runs (spin-polarised): from 21 s (58 atoms, 8 k-points, bands at 1 k-point) to 28 min (174 atoms, 6 k-points, bands at 12 k-points, cell with vacuum) on 16 vCPUs (AMD EPYC), summing to 1.7 h.", "r²SCAN single point with band energies (174 atoms, 20 k-points, bands at 14 k-points, spin-polarised, cell with vacuum): 26 min on 32 vCPUs (AMD EPYC).", "HSE06 single point with band energies, 2 runs (58 atoms, 4 k-points, bands at 3 k-points, spin-polarised): 32 min to 1.9 h each on 32 vCPUs (AMD EPYC).", "PBEsol+U single point (58 atoms, 2 k-points, spin-polarised): 2.1 min on 4 vCPUs (AMD EPYC).", "PBEsol+U search for the lowest filling of the orbitals (58 atoms, 2 k-points, spin-polarised, light settings): 7.6 min on 16 vCPUs (AMD EPYC).", "PBEsol+U single point (58 atoms, 2 k-points, spin-polarised): 38 s on 4 vCPUs (AMD EPYC).", "HSE06 single point, 2 runs (58 atoms, 4 k-points, spin-polarised, cell with vacuum): 12 to 19 min each on 16 vCPUs (AMD EPYC).", "HSE06 single point, 2 runs (116 atoms, 2 k-points, spin-polarised, cell with vacuum): 16 to 17 min each on 32 vCPUs (Intel Xeon).", "HSE06 single point, out of memory, 2 runs (116 atoms, 4 k-points, spin-polarised, cell with vacuum): 25 to 34 s each on 16 vCPUs (AMD EPYC).", "Together these used 251 vCPU-hours.", "These runs were for 6 cuts of its faces together."]}}